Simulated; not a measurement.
{"fragment": "F", "formula": "F", "covered_by": "Cl*, 3 in the cell, or 3.0 a nm²", "face": "RhAl(110)", "about": "Part of a network of reactions for the thermal atomic layer deposition of RhAl on itself. The slab was cut from the crystal at rev-vdW-DF2's lattice (a = 2.990 Å), and is 6.4 Å thick, with its lowest 50% of atoms held and Al and Rh outermost. In rev-vdW-DF2 it had the lowest surface energy of 8 endings of 5 low-index faces that aren't polar, each in its smallest cell, at chemical potentials midway between those of the film's equilibria with its two neighbouring solids. In rev-vdW-DF2's tests of this slab with Cl, CO and an adatom, a finer k-mesh than the energies' moved an energy of adsorption by up to 0.04 eV (2.3%), a wider cell (where the site was the same) by 0.009 eV (0.5%), and more held layers by 0.06 eV (3.7%), where the percentages are of those energies' mean size.", "method": "Plane-wave PAW DFT in our DFT code. rev-vdW-DF2 made the structures and vibrations, from starts that learned potentials proposed, and r²SCAN+rVV10, optB88-vdW and RPBE are single points on those structures. optB88-vdW is close kin to rev-vdW-DF2, so their agreement shows little. RPBE has no dispersion, so it binds large fragments too weakly, to the slab and to each other. A star marks what is adsorbed. Energies are electronic, with no zero-point energy unless they say so. PET-MAD ran with D3 dispersion. The slab is Al32Rh32, with its lowest 32 atoms held, in a cell of 1.01 nm² by 22.5 Å, with a dipole correction. Its k-mesh is 2×2 shifted for structures and 3×3 for energies, which are extrapolated from a Gaussian smearing of 0.2 eV. Each energy had a search for lower electronic states. rev-vdW-DF2's also tested for a magnet, and the other methods have spin only where it found one. In a bond or a structure the slab's atoms are marked (s) and the layer's (l), and z is from the slab's highest atom under the layer alone. Atoms count as bonded within 1.22 times the sum of their covalent radii plus 0.1 Å, and hollows of different stacking aren't told apart. Wavenumbers are with the slab held still, so by the reduced mass the stretch of a bond to one of its atoms is too low, by up to about half where that atom is much the lighter. The layer is held still too, so the stretch of a heavy atom's bond to one of its light atoms can be several times too low. The layer's copies are spectators, and whatever the equation names is added to them. Every structure has that same count, which stay whole on the slab but are arranged anew, and its energy is taken against the layer alone, as its own search arranged it, which needn't be the lowest way. What is added can squeeze the spectators into the rest of a small cell, which can cost more than on a wide face at this coverage. Only a metal atom that is added, bare or in a complex, may bond to spectators, and not if one of its ligands is their like. Any other bond to one counts as another species, and so as another step. Whether such a layer would form, or last at a process's temperature, isn't tested here.", "the_layer_alone_in_rev-vdW-DF2": {"copies_by_their_bonds": {"Cl to 1 Al and 2 Rh": 3}}, "known_errors": ["Against 9 binding energies of H, O and small molecules on Ru, Rh and Ir, derived from measurements, the mean absolute error was 0.33 eV (29% of the mean size) in rev-vdW-DF2, 0.49 (43%) in r²SCAN+rVV10, 0.33 (29%) in optB88-vdW and 0.29 (25%) in RPBE. In rev-vdW-DF2, all of them were too strong. RPBE's error is mostly that of NH₃ and two alkanes, which it binds too weakly or not at all. In rev-vdW-DF2, 7 differences between them of over 0.2 eV (0.61 on average) were 25% off, and 100% had the right sign. So rev-vdW-DF2 missed our pass mark (0.2 eV and 25%, with differences under 50% off and 85% right in sign). Trends between faces are barely tested. No measured case had a halogen, a precursor or a large ligand, or was on Mo or a compound.", "That check is of clean faces. Among spectators only two values were checked, water's binding among O on Ru and CO's barrier to burning among O on Rh (with 0.44 of a layer, against the measured 0.5), and the mean absolute error was 0.18 eV (20% of the mean size) in rev-vdW-DF2, 0.33 (37%) in r²SCAN+rVV10, 0.18 (21%) in optB88-vdW and 0.27 (30%) in RPBE. These are too few for a pass.", "A lower arrangement may exist. A fragment that is no step's reactant has seldom had such a start.", "Of 161 random states and tops on covered faces, a search twice as long from another seed found one lower by over 0.1 eV for 29 (18%), by 1.12 eV at most, and only a higher one for 25. It found one for 1 of the 2 that had none.", "In 14 random cases with no spin in the narrower cells, VASP's r²SCAN+rVV10 gave the saddles' heights over their two ends within 0.008 eV of this program's on average (1.0% of their mean size), and 0.04 eV at worst."], "search": "The learned potential PET-MAD relaxed 72 starts, and then 32 changes to the lowest. Another learned potential relaxed the lowest again. DFT relaxed 5 of the proposed structures.", "reaction": "F(g) → F*", "its_energy_eV": {"covered": {"rev-vdW-DF2": -4.87, "r²SCAN+rVV10": -4.82, "optB88-vdW": -4.89, "RPBE": -4.38, "range": "0.51 eV, 11% of their mean size (0.07 eV without RPBE)", "signs": "agree"}, "clean": {"rev-vdW-DF2": -4.72, "r²SCAN+rVV10": -4.56, "optB88-vdW": -4.76, "RPBE": -4.29}}, "rise_from_the_clean_face_eV": {"rev-vdW-DF2": -0.15, "r²SCAN+rVV10": -0.26, "optB88-vdW": -0.13, "RPBE": -0.08, "range": "0.18 eV, 116% of their mean size (0.13 eV without RPBE)", "signs": "agree"}, "in_rev-vdW-DF2": {"bonded": "F to 1 Al", "bonded_on_the_clean_face": "F to 1 Al", "bonds_to_the_slab_Å": {"F1–Al(s)": [1.71]}, "bader_charge_e": -0.86, "work_function_eV": {"the_layer_alone": 5.12, "with_it": 5.3}, "to_the_nearest_spectators_Å": ["F1–Cl(l) 3.45", "F1–Cl(l) 3.46", "F1–Cl(l) 6.03"], "structure_Å": "F1 0.00 0.00 1.67; Al(s) 0.44 -0.31 0.04; Cl(l) -0.39 -3.43 1.81; Cl(l) 3.10 1.52 1.81; Cl(l) -4.08 -4.43 1.79"}, "run_times": ["a search for a fragment's layers with the learned potential PET-MAD (80 atoms): 2,173 s on 16 vCPUs (AMD EPYC).", "anneals by molecular dynamics, and relaxations with a learned potential, and not DFT (67 atoms): 84 s on one shared H100.", "relaxations with a learned potential, and not DFT, 2 runs (67 to 68 atoms): 1 to 3 s each on one shared H100.", "rev-vdW-DF2 relaxation of a slab in our DFT code, 9 runs (67 to 68 atoms): 34 to 99 s each on 16 vCPUs (AMD EPYC, Intel Xeon).", "rev-vdW-DF2 single point on a slab in our DFT code, with a search for lower electronic states, 3 runs (67 to 68 atoms): 15 to 220 s each on 16 vCPUs (AMD EPYC).", "a search for a fragment's poses with the learned potential PET-MAD (65 atoms): 43 s on 16 vCPUs (AMD EPYC).", "a search for a fragment's poses among spectators with the learned potential PET-MAD (68 atoms): 138 s on 16 vCPUs (Intel Xeon).", "r²SCAN+rVV10 single point on a slab in our DFT code, with a search for lower electronic states, 2 runs (67 to 68 atoms): 101 to 130 s each on 16 vCPUs (AMD EPYC).", "optB88-vdW single point on a slab in our DFT code, with a search for lower electronic states, 2 runs (67 to 68 atoms): 51 to 57 s each on 16 vCPUs (Intel Xeon).", "RPBE single point on a slab in our DFT code, with a search for lower electronic states, 2 runs (67 to 68 atoms): 29 to 48 s each on 16 vCPUs (AMD EPYC, Intel Xeon).", "rev-vdW-DF2 force constants of an adsorbate by finite differences in our DFT code (68 atoms): 61 s on 16 vCPUs (AMD EPYC)."]}